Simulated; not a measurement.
{"property": "XPS core-level shifts at a defect", "host": "α-Al₂O₃", "formula": "Al2O3", "space_group": "R-3c", "defect": "P on a site of Al", "symbol": "P_Al(+2)", "charge": 2, "series": ["Core-level shifts of the host's atoms around a guest on a site of Al in α-Al₂O₃"], "method": "Every value is calculated by DFT, and not measured, in the plane-wave PAW program VASP 6.6.1. The cell has 190 sites, on a lattice from r²SCAN in our DFT code, with one mean-value k-point, a cutoff of 410 eV and the PAW files Al_GW, O and P_GW. The start is the lowest state of this charge in an earlier search of many sites, shapes and spins, in r²SCAN and HSE06. Its relaxation is in the meta-GGA r²SCAN, as a closed shell. That state's bonds, charges and core levels are used to choose at most three atoms, within 5.5 Å of the defect. On that structure, r²SCAN, the screened hybrid HSE06 and the GGA PBEsol give each one's binding energy as the difference of two total energies (ΔSCF), without and with a whole core hole. Its electron leaves the cell, the valence electrons relax, and the atoms and the other core electrons are held. The hole has no spin, and there is no spin–orbit coupling. Such an energy holds a constant of the PAW file, so only its shift is given, from a reference in the same supercell. Our own code aligns each cell with the perfect one by its far atoms' core levels, and takes out the potential of a charged defect's images, as Kumagai and Oba's point charges (Phys. Rev. B 89, 195205) in the crystal's calculated static permittivity. Bader charges are from critic2, with the smooth valence density summed in the whole density's basins, so they can differ from all-electron ones. The warm-ups start from neutral atoms' density, which in a charged cell draws a harmless warning from VASP's mixer (BRMIX).", "definitions": "A positive shift is to a higher binding energy. It's that between two peaks of one sample, with one Fermi level, in the limit of few defects. A defect that moves the Fermi level also moves all the peaks together, which isn't counted. A charged defect's own potential is counted, with no screening by free carriers or by a nearby defect of the other sign. The initial-state part is from the Kohn–Sham core level in the ground state, and the screening part is the rest, which is negative where the electrons screen the hole better than at the reference. The final state is the one that an SCF with a closed shell reached, and there are no satellites, widths or intensities. Few atoms lie beside a dilute defect, so a shift doesn't show that its peak could be seen. A small v is a vacancy.", "lab_check": "This method missed its lab check, whose mark was a mean miss of 25%. On 36 shifts of a host's atom with one or two known bonds changed, r²SCAN's mean miss was 0.63 eV, or 56% of the measured shifts' mean size (59% in HSE06 and 52% in PBEsol). Of the 34 that were measured at 0.3 eV or more, it gave 33 the right sign and 1 almost no shift, but it gave the smaller shift of Si–H in silicon the wrong sign. All are lines of O, C, Si, Ge or As, so no metal's line was checked, and none was measured at a lone defect in a bulk crystal. They are of the same bond at a surface, at an interface or in a film, where its strain, screening and charge differ. Our shift was too large in 13 of the 14 where our defect was charged (mostly O–H), and too small in 15 of the 22 where it was neutral. On 6 shifts between two forms of a guest, mostly in heavily doped or implanted samples, r²SCAN's mean miss was 2.55 eV (89%), with every sign right. Most of that miss is from two shifts in SiO₂ between forms of opposite charge, which it made about 2.5 times too large.", "known_error": "In our tests in r²SCAN, a cell about twice as large moved 35 shifts at 16 charged defects by a mean 0.02 eV (1.5% of their mean size) and at most 0.08, and 12 shifts at 6 neutral ones by a mean 0.04 eV (6%) and at most 0.15, at a deep defect in silicon. A cutoff of 600 eV with harder PAW files for the light elements moved 20 shifts by a mean 0.01 eV (0.7%). Like atoms' core levels in the perfect cells differ by up to 0.04 eV, and mostly by under 0.01, so a shift of under 0.1 eV means little. Searching 47 defects again, with three times the random moves, found a state that was over 0.1 eV lower at 5 of their 154 stable charges (3%), all in oxides.", "notes": ["P's own line isn't given, as this defect is the reference for P's other forms in this crystal.", "In our tests on a few gas molecules, the frozen core of this PAW file for Al put two Al 2p shifts a mean 0.15 eV (12%) off all-electron ΔSCF's in PySCF."], "lines": [{"line": "O 1s", "atom": "O4", "which": "the O whose bonds the defect changes most, or one of several such, which is on or near a site of its own, 1.7 Å from the nearest part of the defect", "neighbours_in_r²SCAN": "1 P at 1.69 Å and 3 Al at 1.96 to 2.24 Å", "Bader_charge_in_r²SCAN_e": -1.6, "against": "the line of O in the perfect crystal", "shift_eV": {"r²SCAN": 1.69, "HSE06": 1.69, "PBEsol": 1.63}, "agreement_between_methods": "The three methods agree on the sign. They span 0.06 eV, or 4% of their mean size.", "parts_in_r²SCAN_eV": {"initial_state": 1.9, "screening": -0.21}, "alignment_and_images_included_in_r²SCAN_eV": 0.68, "reference_sites_in_r²SCAN": [{"neighbours": "4 Al at 1.86 to 1.97 Å", "Bader_charge_e": -1.67}], "shift_in_r²SCAN_in_a_cell_of_380_sites_eV": 1.69}, {"line": "Al 2p", "atom": "Al18", "which": "the Al whose bonds the defect changes most, or one of several such, which is on or near a site of its own, 3.6 Å from the nearest part of the defect", "neighbours_in_r²SCAN": "6 O at 1.81 to 2.24 Å", "Bader_charge_in_r²SCAN_e": 2.51, "against": "the line of Al in the perfect crystal", "shift_eV": {"r²SCAN": 0.83, "HSE06": 0.84, "PBEsol": 0.82}, "agreement_between_methods": "The three methods agree on the sign. They span 0.02 eV, or 2% of their mean size.", "parts_in_r²SCAN_eV": {"initial_state": 0.81, "screening": 0.02}, "alignment_and_images_included_in_r²SCAN_eV": 0.64, "reference_sites_in_r²SCAN": [{"neighbours": "6 O at 1.86 to 1.97 Å", "Bader_charge_e": 2.51}], "shift_in_r²SCAN_in_a_cell_of_380_sites_eV": 0.84}, {"line": "Al 2p", "atom": "Al8", "which": "of the Al at and around the defect, the one with the largest initial-state shift, which is on or near a site of its own, 2.7 Å from the nearest part of the defect", "neighbours_in_r²SCAN": "6 O at 1.81 to 2.03 Å", "Bader_charge_in_r²SCAN_e": 2.51, "against": "the line of Al in the perfect crystal", "shift_eV": {"r²SCAN": 1.0, "HSE06": 1.0, "PBEsol": 0.97}, "agreement_between_methods": "The three methods agree on the sign. They span 0.03 eV, or 3% of their mean size.", "parts_in_r²SCAN_eV": {"initial_state": 0.99, "screening": 0.01}, "alignment_and_images_included_in_r²SCAN_eV": 0.66, "reference_sites_in_r²SCAN": [{"neighbours": "6 O at 1.86 to 1.97 Å", "Bader_charge_e": 2.51}], "shift_in_r²SCAN_in_a_cell_of_380_sites_eV": 1.01}], "structure_in_r²SCAN": {"shape": "One P lies on a 6-fold site of Al, with 6 O at 1.69 to 1.81 Å.", "largest_force_eV_per_Å": 0.03, "triplet_above_the_closed_shell_at_this_structure_and_k_point_eV": 6.82, "nearest_and_most_shifted_atoms": {"columns": "atom, x, y and z (Å from the defect's middle), Bader charge (e), and initial-state shift (eV; Al 2p and O 1s) from its own site in the perfect crystal, or for one of the defect's own atoms from its reference", "rows": ["P1 0.000 0.000 0.000 +3.58 –", "O2 -1.473 -0.051 0.822 -1.60 +1.90", "O3 0.693 1.302 0.822 -1.60 +1.90", "O4 0.781 -1.251 0.822 -1.60 +1.90", "O5 -0.696 -1.186 -1.171 -1.60 +1.91", "O6 -0.678 1.197 -1.171 -1.60 +1.90", "O7 1.376 -0.011 -1.171 -1.60 +1.90", "Al8 0.001 0.000 -2.660 +2.51 +0.99", "Al9 0.002 2.786 -0.378 +2.51 +0.86", "Al10 -2.414 -1.392 -0.378 +2.51 +0.86", "Al11 2.412 -1.395 -0.378 +2.51 +0.86", "O12 -1.431 2.744 0.942 -1.67 +0.79", "O13 -1.660 -2.612 0.941 -1.67 +0.79", "O14 3.092 -0.132 0.941 -1.67 +0.79", "Al15 -2.365 1.398 1.792 +2.51 +0.88", "Al16 -0.028 -2.747 1.793 +2.51 +0.87", "Al17 2.393 1.349 1.793 +2.51 +0.88", "Al18 -0.040 2.795 2.323 +2.51 +0.81"]}, "primitive_cell_Å": ["-4.7596 0.0000 0.0000", "2.3798 -4.1219 0.0000", "-2.3798 1.3740 4.3321"], "supercell_matrix": [[-2, -3, -1], [0, 2, -1], [3, 0, -1]], "nearest_image_Å": 12.7}, "run_times": ["r²SCAN relaxation in VASP, with core levels and a triplet's single point (190 atoms): 815 s on 16 vCPUs (AMD EPYC).", "r²SCAN relaxation of the perfect cell in VASP, with core levels and Bader charges (190 atoms): 284 s on 16 vCPUs (AMD EPYC).", "r²SCAN single point in VASP, and its Bader charges in critic2, 2 runs (190 atoms): 193 to 226 s each on 16 vCPUs (AMD EPYC, Intel Xeon).", "r²SCAN single points without a core hole and with each, in VASP, from a semilocal warm-up, 3 runs (190 atoms): 305 to 815 s each on 16 vCPUs (AMD EPYC, Intel Xeon).", "HSE06 single point without a core hole, in VASP, from a semilocal warm-up, 2 runs (190 atoms): 927 to 979 s each on 16 vCPUs (AMD EPYC, Intel Xeon).", "HSE06 single point with a core hole, in VASP, from a semilocal warm-up, 5 runs (190 atoms): 744 to 1,133 s each on 16 vCPUs (AMD EPYC, Intel Xeon).", "PBEsol single points without a core hole and with each, in VASP, from a semilocal warm-up, 3 runs (190 atoms): 177 to 380 s each on 16 vCPUs (AMD EPYC, Intel Xeon).", "PBEsol single point without a core hole, in VASP, from a semilocal warm-up (190 atoms): 63 s on 16 vCPUs (Intel Xeon).", "r²SCAN relaxation in VASP, with core levels and a triplet's single point (380 atoms): 1,915 s on 32 vCPUs (AMD EPYC).", "r²SCAN relaxation of the perfect cell in VASP, with core levels (380 atoms): 366 s on 32 vCPUs (Intel Xeon).", "r²SCAN single points without a core hole and with each, in VASP, from a semilocal warm-up, 3 runs (380 atoms): 511 to 1,506 s each on 32 vCPUs (AMD EPYC, Intel Xeon)."]}